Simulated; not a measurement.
{"formula": "NbO2", "space_group": "P2_1/c", "property": "plasma frequency and Fermi velocity", "method": {"name": "r²SCAN", "program": "The DFT code and BoltzTraP2 26.3.1", "known_error": "In our tests on 28 metals, its plasma frequencies missed the measured ones by 13% in the median and were mostly too high, most of all in the magnets Fe and FeSn, at 1.7 and 2.6 times the measured."}, "notes": ["BoltzTraP2 interpolated the bands from 9072 irreducible k-points. The sums over the Fermi surface are at 300 K, without spin–orbit coupling. The plasma frequency is Drude's, unscreened. All electrons are taken to have one mean free path λ, which isn't calculated. Correlations that make electrons heavier are left out.", "These are the figures of the magnetic order that is given, and can change much with that order.", "The remaining notes are on the crystal's structure and ground state.", "Without a U, r²SCAN can turn an insulating oxide or halide with moments into a metal.", "r²SCAN can give a metal moments that are too large, or that the real one lacks, and can choose the wrong order."], "caution": "Some of these results are doubtful; see the notes after them.", "values": {"plasma_frequency_eV": 0.61, "rms_fermi_velocity_1e5_m_per_s": 1.73, "resistivity_times_mean_free_path_1e-16_ohm_m2": 250, "lowest_plasma_frequency_eV": 0.2, "highest_plasma_frequency_eV": 0.98, "resistivity_times_mean_free_path_along_best_axis_1e-16_ohm_m2": 101, "resistivity_times_mean_free_path_along_worst_axis_1e-16_ohm_m2": null}, "structure": {"cell": {"a": 5.025, "b": 4.988, "c": 5.328, "beta": 102.84}, "sites": [["Nb", "4e", 0.2156, 0.0543, 0.2933], ["O", "4e", 0.0677, 0.7477, 0.0201], ["O", "4e", 0.4397, 0.1816, 0.6401]], "relaxed_in": "r²SCAN", "starting_structure": "a calculated one from the Alexandria database"}, "ground_state": {"method": "r²SCAN", "program": "dft", "energy_above_hull_meV_per_atom": 53, "magnetic_order": "antiferromagnetic"}, "notes_on_the_results": {"notes": ["The plasma frequency is 0.98 eV along a, 0.32 along b and 0.20 normal to the ab plane, with a root mean square of 0.61.", "The resistivity times λ is 101 × 10⁻¹⁶ Ω m² along a, 680 along b and 1600 normal to the ab plane, with a harmonic mean of 250. A product of over 999 isn't given as a value, since it is only rough, and the k-mesh's noise can make it far too low.", "These figures aren't quite converged: between the two densest k-meshes that were used, the lowest, the middle and the highest plasma frequency differ by 0.00, 0.00 and 0.04 eV, and their root mean square by 4%.", "In this method it has few carriers, whose number rests on a slight overlap of the bands, so these figures are only rough.", "The remaining notes are on the crystal's structure and ground state.", "The crystal lies 53 meV per atom above another structure of this formula, one from the Materials Project in space group I4_1/a."]}, "run_times": {"this_property": ["r²SCAN single point with band energies, 15 runs (12 atoms, 672 k-points, spin-polarised): from 31 s (bands at 320 k-points) to 97 s (bands at 1,512 k-points) on 16 vCPUs, summing to 17 min.", "BoltzTraP2, band interpolation and Boltzmann transport, 3 runs (12 atoms, 8 bands): from 4 s (165 irreducible k-points) to 9 s (1,166 irreducible k-points) on 4 vCPUs (AMD EPYC), summing to 17 s.", "BoltzTraP2, band interpolation and Boltzmann transport, 2 runs (12 atoms, 8 bands): 27 s (3,239 irreducible k-points) and 3.4 min (9,072 irreducible k-points) on 32 vCPUs (Intel Xeon).", "Together these used 6.5 vCPU-hours."]}}